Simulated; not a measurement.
{"series": "Capture at the (-2/-3) level of defects on a site of Al in wurtzite AlN", "what_changes": "the atom that is put in", "about": "These values are gathered from the members' own records, and the series may have further members that aren't given here. A pair of members is compared in the methods that have both. The methods disagree on it if two put it in opposite orders, each by more than any stated margin, and it's otherwise too close to tell if one is within that margin. Signs are counted likewise. A percentage is null where the mean size is within the margin. Agreement between methods doesn't show that they're right.", "quantities": [{"quantity": "the level above the valence band, in eV", "methods_and_checks": ["DFT, in supercells of 120 to 224 sites, with the screened hybrid HSE06, r²SCAN with 1/ε∞ of exact exchange (DD-r²SCAN), the middle-range hybrid HISS and plain r²SCAN. Each has its own band edges and its own curves, along the line between the two charges' minima. A small v is a vacancy. HSE06's levels passed their lab check, missing 55 measured ones, mostly in Si, Ge and GaN, by 0.13 eV on average (10% of the gap), while HISS's and r²SCAN's failed it. HSE06's differences within a host missed by 0.14 eV, nearly their own mean size, its only three in oxides were about 0.4 eV too shallow, and no gate oxide or silicon nitride was checked."], "members": [{"member": "v_Al", "note": "Its own record has further notes.", "HSE06": 2.8, "DD-r²SCAN": 3.38, "HISS": 3.33, "r²SCAN": 2.32}, {"member": "N_Al", "note": "Its own record has further notes.", "HSE06": 4.12, "DD-r²SCAN": 4.67, "HISS": 4.62, "r²SCAN": 3.56}, {"member": "Pd_Al", "note": "Its own record has further notes.", "HSE06": 4.43, "DD-r²SCAN": 5.04, "HISS": 5.15, "r²SCAN": 3.81}, {"member": "Os_Al", "HSE06": 5.26, "DD-r²SCAN": 5.87, "HISS": 6.0, "r²SCAN": 4.59}, {"member": "Ir_Al", "note": "Its own record has further notes.", "HSE06": 5.11, "DD-r²SCAN": 5.73, "HISS": 5.78, "r²SCAN": 4.55}, {"member": "Pt_Al", "note": "Its own record has further notes.", "HSE06": 4.28, "DD-r²SCAN": 4.83, "HISS": 4.92, "r²SCAN": 3.71}], "agreement": {"margin": 0.03, "all methods": {"on_each_member's_sign": {"agree": 6, "disagree": 0}, "on_each_pair's_order": {"agree": 15, "disagree": 0}}, "DD-r²SCAN against HSE06": {"on_each_member's_sign": {"agree": 6, "disagree": 0}, "on_each_pair's_order": {"agree": 15, "disagree": 0}, "mean_difference": 0.587, "mean_absolute_difference_as_percent_of_the_mean_size": 13.5, "mean_absolute_difference_in_changes_between_members_as_percent_of_their_mean_size": 3.6}, "HISS against HSE06": {"on_each_member's_sign": {"agree": 6, "disagree": 0}, "on_each_pair's_order": {"agree": 15, "disagree": 0}, "mean_difference": 0.633, "mean_absolute_difference_as_percent_of_the_mean_size": 14.6, "mean_absolute_difference_in_changes_between_members_as_percent_of_their_mean_size": 11.7}, "r²SCAN against HSE06": {"on_each_member's_sign": {"agree": 6, "disagree": 0}, "on_each_pair's_order": {"agree": 15, "disagree": 0}, "mean_difference": -0.577, "mean_absolute_difference_as_percent_of_the_mean_size": 13.3, "mean_absolute_difference_in_changes_between_members_as_percent_of_their_mean_size": 7.4}}}, {"quantity": "the mean of the two charges' relaxation energies, in eV", "methods_and_checks": ["DFT, in supercells of 120 to 224 sites, with the screened hybrid HSE06, r²SCAN with 1/ε∞ of exact exchange (DD-r²SCAN), the middle-range hybrid HISS and plain r²SCAN. Each has its own band edges and its own curves, along the line between the two charges' minima. A small v is a vacancy. These missed their lab check: 20 in HSE06, mostly in GaN, were too large by 0.17 eV on average (53% of their mean), as an offset and not a factor, though changes within a host were good to 28%."], "members": [{"member": "v_Al", "note": "Its own record has further notes.", "HSE06": 0.74, "DD-r²SCAN": 0.86, "HISS": 0.91, "r²SCAN": 0.57}, {"member": "N_Al", "note": "Its own record has further notes.", "HSE06": 1.42, "DD-r²SCAN": 1.53, "HISS": 1.62, "r²SCAN": 1.29}, {"member": "Pd_Al", "note": "Its own record has further notes.", "HSE06": 0.83, "DD-r²SCAN": 0.91, "HISS": 0.9, "r²SCAN": 0.81}, {"member": "Os_Al", "HSE06": 0.92, "DD-r²SCAN": 0.99, "HISS": 1.01, "r²SCAN": 0.9}, {"member": "Ir_Al", "note": "Its own record has further notes.", "HSE06": 0.79, "DD-r²SCAN": 0.85, "HISS": 0.86, "r²SCAN": 0.78}, {"member": "Pt_Al", "note": "Its own record has further notes.", "HSE06": 0.94, "DD-r²SCAN": 1.03, "HISS": 1.07, "r²SCAN": 0.9}], "agreement": {"margin": 0.03, "all methods": {"on_each_member's_sign": {"agree": 6, "disagree": 0}, "on_each_pair's_order": {"agree": 11, "disagree": 1, "too_close_to_tell": 3}}, "DD-r²SCAN against HSE06": {"on_each_member's_sign": {"agree": 6, "disagree": 0}, "on_each_pair's_order": {"agree": 13, "disagree": 0, "too_close_to_tell": 2}, "mean_difference": 0.0883, "mean_absolute_difference_as_percent_of_the_mean_size": 9.4, "mean_absolute_difference_in_changes_between_members_as_percent_of_their_mean_size": 10.9}, "HISS against HSE06": {"on_each_member's_sign": {"agree": 6, "disagree": 0}, "on_each_pair's_order": {"agree": 12, "disagree": 1, "too_close_to_tell": 2}, "mean_difference": 0.122, "mean_absolute_difference_as_percent_of_the_mean_size": 12.9, "mean_absolute_difference_in_changes_between_members_as_percent_of_their_mean_size": 25.1}, "r²SCAN against HSE06": {"on_each_member's_sign": {"agree": 6, "disagree": 0}, "on_each_pair's_order": {"agree": 13, "disagree": 0, "too_close_to_tell": 2}, "mean_difference": -0.065, "mean_absolute_difference_as_percent_of_the_mean_size": 6.9, "mean_absolute_difference_in_changes_between_members_as_percent_of_their_mean_size": 29.2}}}, {"quantity": "the classical barrier to capturing an electron, in eV, where the level is in the gap and the curves give one under 2.5", "methods_and_checks": ["DFT, in supercells of 120 to 224 sites, with the screened hybrid HSE06, r²SCAN with 1/ε∞ of exact exchange (DD-r²SCAN), the middle-range hybrid HISS and plain r²SCAN. Each has its own band edges and its own curves, along the line between the two charges' minima. A small v is a vacancy. These missed their lab check: half of 16 in HSE06 were 0.12 to 2.3 eV where the measured activation energy is under 0.09, so a high one doesn't show that the real capture is slow."], "members": [{"member": "v_Al", "note": "Its own record has further notes."}, {"member": "N_Al", "note": "Its own record has further notes.", "HSE06": 0.0, "DD-r²SCAN": 0.03, "HISS": 0.02, "r²SCAN": 0.01}, {"member": "Pd_Al", "note": "Its own record has further notes.", "HSE06": 0.04, "r²SCAN": 0.03}, {"member": "Os_Al", "DD-r²SCAN": 0.01, "HISS": 0.04}, {"member": "Ir_Al", "note": "Its own record has further notes. DD-r²SCAN's and HISS's rest on an extended curve.", "HSE06": 0.03, "DD-r²SCAN": 0.0, "HISS": 0.0, "r²SCAN": 0.06}, {"member": "Pt_Al", "note": "Its own record has further notes.", "HSE06": 0.07, "r²SCAN": 0.03}]}]}